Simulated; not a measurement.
{"formula": "VMoNi", "space_group": "P4/nmm", "property": "Bader charges", "method": {"name": "r²SCAN, with Bader's analysis of the density", "program": "our DFT code", "known_error": "In our tests on over 100 crystals, our DFT code's and VASP's mean charges of an element differed by 0.01 e in the median, and by about 0.3 e at most, in perchlorates, where our DFT code's match a calculation with all the electrons."}, "notes": ["A Bader charge is not an oxidation state: in a salt it's usually smaller, and in an alloy it also counts how the atoms share the space.", "Our own script averages the atoms' charges, and gives any maximum of the density on a bond between two like atoms of a non-metal or metalloid to those atoms.", "Electrons between the atoms, as in an electride, count as an atom's unless the density has a maximum there."], "values": {"mean_charges_e": {"V": 0.92, "Mo": -0.28, "Ni": -0.64}, "mean_basin_volumes_Å3": {"V": 10.1, "Mo": 16.2, "Ni": 13.0}}, "structure": {"origin_choice": 2, "cell": {"a": 3.048, "c": 8.467}, "sites": [["V", "2c", 0.25, 0.25, 0.2203], ["Mo", "2c", 0.25, 0.25, 0.5928], ["Ni", "2c", 0.25, 0.25, 0.9217]], "relaxed_in": "r²SCAN", "starting_structure": "a calculated one from the Alexandria database"}, "ground_state": {"method": "r²SCAN", "program": "our DFT code", "energy_above_hull_meV_per_atom": 61, "magnetic_order": "none"}, "run_times": {"this_property": ["Our DFT code, r²SCAN single point with Bader charges (6 atoms, 1,024 k-points): 19 s on 4 vCPUs (AMD EPYC)."]}}